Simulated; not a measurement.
{"formula": "Ni2FeV3(PO4)6", "space_group": "P1", "property": "refractive index and optical absorption", "method": {"name": "r²SCAN+U by independent particles, moved to HSE06's gap, without excitons, local fields, phonons or spin–orbit coupling", "program": "dft", "known_error": "We have no test on magnets, and in our tests on 54 other crystals with direct gaps over 1.2 eV, it missed the refractive index measured below the gap by 3% on average."}, "notes": ["HSE06 can hold up moments and open a false gap in a compound that is really a metal, as many with one d electron or a mixed valence are.", "The onsets share the error of HSE06's gap. In our tests on 44 magnetic insulators of 3d metals, HSE06 missed the measured gap, mostly an edge of absorption, by 0.7 eV on average, and was usually too wide.", "The remaining notes are on the crystal's structure and ground state.", "In our tests on oxides, the gap in r²SCAN with a U missed measured ones by 0.5 eV on average, and was about as often too wide as too narrow.", "r²SCAN+U can choose the wrong magnetic order, or give one to a crystal that really has none.", "With a U, an order of the d orbitals can distort a crystal far more than it really does."], "caution": "Some of these results are doubtful; see the notes after them.", "structure": {"cell": {"a": 8.345, "b": 8.359, "c": 8.379, "alpha": 61.15, "beta": 61.3, "gamma": 61.3}, "sites": [["Ni", "1a", 0, 0, 0], ["Ni", "1a", 0.4999, 0.4993, 0.4985], ["Fe", "1a", 0.1422, 0.1422, 0.1419], ["V", "1a", 0.3568, 0.3562, 0.355], ["V", "1a", 0.644, 0.6434, 0.6413], ["V", "1a", 0.8574, 0.8605, 0.8593], ["P", "1a", 0.0438, 0.7489, 0.4542], ["P", "1a", 0.2503, 0.5436, 0.9539], ["P", "1a", 0.4552, 0.0433, 0.7488], ["P", "1a", 0.544, 0.9555, 0.2502], ["P", "1a", 0.7496, 0.4559, 0.0422], ["P", "1a", 0.9549, 0.2499, 0.5424], ["O", "1a", 0.0076, 0.8101, 0.6126], ["O", "1a", 0.0518, 0.9068, 0.2567], ["O", "1a", 0.0924, 0.7417, 0.9451], ["O", "1a", 0.1159, 0.3222, 0.4947], ["O", "1a", 0.1848, 0.387, 0.9891], ["O", "1a", 0.2438, 0.5857, 0.4344], ["O", "1a", 0.2579, 0.0513, 0.9062], ["O", "1a", 0.3225, 0.4947, 0.115], ["O", "1a", 0.3872, 0.9917, 0.1842], ["O", "1a", 0.4136, 0.5616, 0.7553], ["O", "1a", 0.4384, 0.2426, 0.5853], ["O", "1a", 0.4949, 0.1164, 0.3231], ["O", "1a", 0.5043, 0.8832, 0.6751], ["O", "1a", 0.5604, 0.7563, 0.4135], ["O", "1a", 0.5864, 0.4371, 0.2416], ["O", "1a", 0.6123, 0.0076, 0.8146], ["O", "1a", 0.6759, 0.5046, 0.8821], ["O", "1a", 0.7422, 0.9467, 0.0942], ["O", "1a", 0.7556, 0.4124, 0.5606], ["O", "1a", 0.8124, 0.6141, 0.0084], ["O", "1a", 0.8829, 0.675, 0.5013], ["O", "1a", 0.9071, 0.2582, 0.0509], ["O", "1a", 0.9458, 0.0917, 0.7408], ["O", "1a", 0.9906, 0.1843, 0.3863]], "relaxed_in": "r²SCAN+U (U = 2.4 eV on Ni, 2.5 eV on Fe and 1 eV on V)", "starting_structure": "a calculated one from the Materials Project"}, "values": {"refractive_index_at_long_wavelengths": 1.9, "electronic_permittivity": 3.62, "refractive_index_at_589_nm": 1.79, "refractive_index_at_589_nm_by_polarisation": {"at 43° from c": 1.63, "at 22° from b": 1.82, "at 39° from a": 1.91}, "birefringence_at_long_wavelengths": 0.055, "birefringence_at_589_nm": 0.276, "abbe_number": null, "onset_of_direct_absorption_at_1_per_μm_eV": 1.73, "onset_above_band_gap_eV": 0.0, "onset_of_direct_absorption_at_10_per_μm_eV": 1.74, "direct_absorption_at_589_nm_per_μm": 0.61, "efficiency_of_an_ideal_solar_cell_0.5_μm_thick_by_direct_absorption_percent": 17.2}, "ground_state": {"method": "r²SCAN+U", "program": "dft", "energy_above_hull_meV_per_atom": 17, "magnetic_order": "antiferromagnetic", "kind_of_order_is_decided_in_this_method": false}, "notes_on_the_results": {"notes": ["Every transition is moved up by 1.30 eV, which makes the least direct gap 1.73 eV, as in HSE06. That is also its band gap.", "The transition across r²SCAN+U's least direct gap is forbidden or nearly so: its Kane energy 2|p|²/m is under 0.01 eV. No transition at that point up to 3.0 eV higher has a mean Kane energy of 1 eV. But absorption is strong just above that gap, so the transition across the least direct gap doesn't describe the edge.", "Up to 9 eV, the mean ε₂, smoothed by 0.1 eV, has 5 peaks, of which the lowest in energy and the most prominent are 1.2 at 1.8 eV, 2.1 at 4.2 eV, 2.7 at 5.0 eV and 2.0 at 7.6 eV.", "Light of 589 nm lies above the direct gap, so the index there is the real part of a complex one, which we haven't tested and which can change fast with the wavelength. The mean index doesn't rise from 656 nm to 486, where it is 2.05 and 2.01, so it has no Abbe number.", "Sunlight (AM1.5G) offers 21.7 mA/cm² above the band gap of 1.73 eV, of which a film 500 nm thick on a mirror, with no reflection at its front, absorbs 13.2. With only the radiative loss of a perfect absorber with that gap, a film's efficiency would be 17.2%. That is as uncertain as the absorption near the edge.", "The shift exceeds the gap that it corrects, so the strength of the absorption near the edge is uncertain. Where that absorption is strong, the index is uncertain too, even at long wavelengths. In a magnet one shift for all transitions is crude, and those within an ion's own shell, which colour many such crystals, are missing.", "The remaining notes are on the crystal's structure and ground state.", "The crystal's structure is within 0.1 Å of space group R3.", "The crystal's relaxation began in space group R3 with 36 atoms in the primitive cell, and didn't keep that symmetry.", "The magnetic order is undecided, since the lowest states are too close to rank with confidence."]}, "run_times": {"this_property": ["HSE06 single point with band energies (72 atoms, 6 k-points, bands at 8 k-points, spin-polarised): 6.8 min on 32 vCPUs (AMD EPYC).", "r²SCAN+U single point with independent-particle optics (72 atoms, 72 k-points, 36-point k-mesh for the optics, 517 bands, k·p interpolation between the k-points, spin-polarised): 11 min on 16 vCPUs (AMD EPYC).", "r²SCAN+U single point with independent-particle optics (72 atoms, 72 k-points, 1 k-point for the optics, 141 empty bands, spin-polarised): 55 min on 16 vCPUs (AMD EPYC).", "Together these used 21 vCPU-hours."]}}